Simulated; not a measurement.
{"formula": "Zr2TiNi4Sb4", "space_group": "Pm", "property": "orbital make-up of the electronic states", "method": {"name": "r²SCAN, with Löwdin's projections of the states", "program": "our DFT code", "known_error": "In our tests on 61 crystals, our DFT code and VASP agreed within 0.05 eV on a centre and 1 point on a share nine times in ten, but another choice of orbitals often changes a share by 10 to 60% of itself, and typically moves a centre by 0.1 eV, or by 0.3 for an early metal's d and 0.7 for a metal's p."}, "notes": ["Our DFT code projects the states on free atoms' orbitals, made orthogonal by Löwdin's method, and our own script averages over energy, so counts and shares are approximate.", "A shell's centre is the mean energy of the middle 80% of its filled states, over all its element's atoms, and its marks are the means around their 10% and 90% points. Its count includes its share of the bonds, so a formally empty shell has one too.", "Energies are from the Fermi level, and states are counted down to −12 eV, or −17 for Zr 4d, Ti 3d, Sb 5s and Sb 5p. A shell may have gaps between its marks, so its centre is a mean and needn't be a level. Weight in a distant band can pull a mark far out, and the centre too.", "Densities of states are of both spins, and are converged to about 5%, except beside narrow peaks and in dips. Those at the Fermi level are averaged over about 0.1 eV, so beside a steep edge they take in its tail.", "The rest of the states lies in shells that aren't named, such as most elements' outer s, or in no orbital, as between the atoms. Most metals' empty p shells aren't projected on, so their neighbours' counts and shares take in part of that weight.", "These states are calculated without spin–orbit coupling, which would split Sb 5p."], "caution": "The crystal's structure or ground state is in some doubt; see the notes after the results.", "structure": {"cell": {"a": 6.664, "b": 4.106, "c": 7.356, "beta": 93.27}, "sites": [["Zr", "1a", 0, 0, 0], ["Zr", "1b", 0.0369, 0.5, 0.4019], ["Ti", "1a", 0.5342, 0, 0.9289], ["Ni", "1a", 0.3214, 0, 0.2805], ["Ni", "1a", 0.9055, 0, 0.6363], ["Ni", "1b", 0.134, 0.5, 0.7683], ["Ni", "1b", 0.7313, 0.5, 0.1179], ["Sb", "1a", 0.291, 0, 0.6153], ["Sb", "1a", 0.7115, 0, 0.3183], ["Sb", "1b", 0.3136, 0.5, 0.0903], ["Sb", "1b", 0.7492, 0.5, 0.7687]], "relaxed_in": "r²SCAN", "starting_structure": "a calculated one from the Open Quantum Materials Database"}, "values": {"filled_shells": {"Zr 4d": {"electrons_per_atom": 3.2, "centre_eV": -2.6, "lower_mark_eV": -6.5, "upper_mark_eV": -0.5}, "Ti 3d": {"electrons_per_atom": 3.0, "centre_eV": -1.93, "lower_mark_eV": -5.4, "upper_mark_eV": -0.3}, "Ni 3d": {"electrons_per_atom": 8.9, "centre_eV": -2.17, "lower_mark_eV": -3.7, "upper_mark_eV": -1.0}, "Sb 5s": {"electrons_per_atom": 1.6, "centre_eV": -10.24, "lower_mark_eV": -11.4, "upper_mark_eV": -6.1}, "Sb 5p": {"electrons_per_atom": 3.7, "centre_eV": -3.8, "lower_mark_eV": -5.9, "upper_mark_eV": -1.1}}, "states_at_the_fermi_level_per_eV_per_atom": 0.4, "mean_states_per_eV_per_atom_in_ranges_from_the_fermi_level": {"−1.5 to 0 eV": 0.78, "−0.3 to 0 eV": 0.45, "0 to 0.3 eV": 0.52, "0 to 1.5 eV": 0.61}, "shares_at_the_fermi_level_percent": {"Ni 3d": 34, "Zr 4d": 28, "Ti 3d": 18, "Sb 5p": 13, "Sb 5s": 1, "the rest": 5}, "states_at_the_fermi_level_per_eV_per_atom_of_its_element": {"Zr 4d": 0.6, "Ti 3d": 0.79, "Ni 3d": 0.37, "Sb 5s": 0.011, "Sb 5p": 0.15}}, "ground_state": {"method": "r²SCAN", "program": "our DFT code", "energy_above_hull_meV_per_atom": 134, "magnetic_order": "antiferromagnetic", "kind_of_order_is_decided_in_this_method": false}, "notes_on_the_results": {"notes": ["Within 1.5 eV of the Fermi level the density of states, per eV and atom and averaged over about 0.1 eV, is highest (1.28) at the lower end of that range. Within 1.5 eV of the Fermi level it is lowest (0.40) at the Fermi level.", "The remaining notes are on the crystal's structure and ground state.", "The magnetic order is undecided, since the lowest states are too close to rank with confidence. DFT often gives a metal weak moments that the real one lacks, so this one's may not be real."]}, "run_times": {"this_property": ["Our DFT code, r²SCAN single point with density of states (22 atoms, 162 k-points, 800-point k-mesh for the density of states, spin-polarised): 12 min on 16 vCPUs (AMD EPYC)."]}}